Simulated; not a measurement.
{"formula": "Ag2AuF8", "space_group": "C2/m", "property": "magnetic ground state among collinear orders", "method": {"name": "r²SCAN", "program": "dft", "known_error": "On oxides and halides that come out as metals without a U in our tests, it told rightly whether a magnet has a net moment or is an antiferromagnet in 25 of 44, and gave moments to 32 of 38 that have no magnetic order. Its competing phases and elements may have used one too. Put on one zero, their energies agreed within 0.13 meV per atom in nine of ten, but about one magnetic run in fifty ended in another state."}, "notes": ["The values leave out spin–orbit coupling."], "caution": "Some of these results are doubtful; see the notes after them.", "values": {"magnetic_order": "none", "kind_of_order_is_decided_in_this_method": true, "net_moment_μB_per_formula_unit": 0.0, "list_of_orders": [{"order": "parallel spins", "energy_meV_per_magnetic_atom": -2.1}, {"order": "no moments", "energy_meV_per_magnetic_atom": 0}]}, "structure": {"cell": {"a": 10.054, "b": 7.391, "c": 4.304, "beta": 93.22}, "sites": [["Ag", "4i", 0.3761, 0, 0.7346], ["Au", "2a", 0, 0, 0], ["F", "4i", 0.1625, 0, 0.7623], ["F", "4i", 0.3927, 0, 0.2402], ["F", "8j", 0.0882, 0.1919, 0.2431]], "relaxed_in": "r²SCAN", "starting_structure": "a calculated one from the Alexandria database"}, "ground_state": {"method": "r²SCAN", "program": "dft", "energy_above_hull_meV_per_atom": 44}, "notes_on_the_results": {"notes": ["By their coarse meshes of k-points, the list's energies can be several meV off.", "This is the lowest state found from eight collinear starts. The list's distances and energies, per Ag, are from rougher runs with fewer k-points, on the structure relaxed from parallel spins. With the two compared states relaxed and with the full k-points, the lowest of them loses its moments.", "The ground state's Fermi level lies about 0.4 eV below a gap of about 0.3 eV, with 1 hole between them for every 11 atoms.", "By the formula's charges, there are holes on its Ag or its anions, which r²SCAN may spread too far. So the real crystal may have moments or a gap, as most other salts with such holes do in our calculations."]}}